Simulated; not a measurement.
{"formula": "CaPdO3", "space_group": "R-3", "property": "effective masses", "method": {"name": "r²SCAN without spin–orbit coupling or phonons, as the bare bands' conductivity masses, averaged over each edge's carriers at 300 K", "program": "The DFT code and BoltzTraP2 26.3.1"}, "notes": ["A carrier's mass is the harmonic mean over directions.", "The distance to the next band is the least at one k-point, among the states within 0.1 eV of the edge.", "Coordinates of k are in the reciprocal axes of the conventional cell.", "The remaining notes are on the crystal's structure and ground state.", "In our tests on compounds of Rh, Ir, Pd, Pt or Au with oxygen or a halogen, the gap in r²SCAN was typically 30 to 50% narrower than HSE06's, which may itself be too wide."], "caution": "Some of these results are doubtful; see the notes after them.", "structure": {"cell": {"a": 5.376, "c": 15.023}, "sites": [["Ca", "6c", 0, 0, 0.1368], ["Pd", "6c", 0, 0, 0.3383], ["O", "18f", 0.0165, 0.3818, 0.9267]], "relaxed_in": "r²SCAN", "starting_structure": "a calculated one from the Open Quantum Materials Database"}, "values": {"electron_mass_mₑ": 5.0, "electron_masses_by_direction_mₑ": {"in the ab plane": 3.8, "along c": 16}, "electron_density_of_states_mass_mₑ": 18, "effective_density_of_conduction_states_at_300_K_per_cm3": 2e+21, "conduction_bottom_at": "near k = (0.31, 0.39, 0.33)", "distance_to_the_next_conduction_band_eV": 0.08, "hole_mass_mₑ": 4.8, "hole_masses_by_direction_mₑ": {"in the ab plane": 3.9, "along c": 8.6}, "hole_density_of_states_mass_mₑ": 13, "effective_density_of_valence_states_at_300_K_per_cm3": 1.2e+21, "valence_top_at": "zone-boundary point k = (0.5, 0, 0.5)", "distance_to_the_next_valence_band_eV": 0.09}, "ground_state": {"method": "r²SCAN", "program": "dft", "energy_above_hull_meV_per_atom": 70, "magnetic_order": "none"}, "notes_on_the_results": {"notes": ["The gap of these bands, 1.66 eV, is well under HSE06's with spin–orbit coupling, 3.04, so their edges may be other states than the real ones, or have other shapes.", "The remaining notes are on the crystal's structure and ground state.", "The crystal lies 70 meV per atom above another structure of this formula, one built by analogy with a form of CaRhO₃, in space group P2_1/m."], "on_the_method": {"known_error": "We have no test on bands as narrow as its electrons' and holes', whose masses depend strongly on the functional, and whose real carriers often hop as small polarons."}}, "run_times": {"this_property": ["r²SCAN single point with band energies, 2 runs (10 atoms, 81 k-points): 8 s (bands at 1 k-point) and 14 s (bands at 74 k-points) on 4 vCPUs (Intel Xeon).", "r²SCAN single point with band energies, 4 runs (10 atoms, 81 k-points): from 9 s (bands at 320 k-points) to 12 s (bands at 279 k-points) on 16 vCPUs, summing to 43 s.", "BoltzTraP2, band interpolation and Boltzmann transport (10 atoms, 6 bands, 609 irreducible k-points): 8 s on 4 vCPUs (AMD EPYC).", "Together these used 13 vCPU-minutes."]}}